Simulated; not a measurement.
{"formula": "Nb3Si", "space_group": "P4_2/n", "property": "electron–phonon coupling and superconductivity", "method": {"name": "Harmonic phonons and their coupling to the electrons by linear response in PBEsol, without spin–orbit coupling, and then the isotropic Eliashberg equations, with an assumed μ* of 0.13, the conventional value (arXiv:cond-mat/9604124), which we take at the phonons' root mean square energy", "program": "dft", "known_error": "In our tests on 33 superconductors, which were without spin–orbit coupling, it missed the measured transition temperatures by a factor of about two on average, and 19 values of λ that are inferred from experiment by a factor of 1.4."}, "notes": ["The mesh of phonons stands for a supercell 14 Å wide. The electrons' smearing of 0.4 eV, with which the phonons were calculated, can hide a weak charge-density wave. For the sums over the Fermi surface, the phonons and their coupling were interpolated onto a much denser mesh.", "With an eighth of the points on the mesh for the Fermi surface, λ comes out within 1%, and the transition within 0.1 K. The full mesh's density of states is within 3% of the converged one. The phonons' own mesh wasn't refined. At q = (0.5, 0, 0), q = (0.5, 0, 0.5), q = (0.5, 0.5, 0) and q = (0.5, 0.5, 0.5) in the reciprocal axes of the cell that is given, where a distortion would double the primitive cell, the phonons are merely interpolated, so an instability there could be missed.", "A transition temperature of zero means that none was found down to 0.1 K.", "Our own script gets the gap at 0 K, which is Δ and not 2Δ, from the isotropic transition by Mitrović's fit, the coherence length from that gap, and the penetration depth from λ and the plasma energy, as means over directions for a crystal without defects.", "It's in PBEsol since the DFT code's linear response in r²SCAN, as we've set it up, could have outlasted the time that we give a run."], "caution": "Some of these results are doubtful; see the notes after them.", "values": {"electron_phonon_coupling_lambda": 0.4, "lambda_by_the_element_that_moves": {"Nb": 0.36, "Si": 0.04}, "three_lowest_branches_share_of_lambda_percent": 9, "most_strongly_coupled_share_of_the_zone_that_gives_half_of_lambda_percent": 49, "superconducting_temperature_K": 0.31, "superconducting_temperature_at_other_mu_star_K": {"0.10": 0.74, "0.16": 0}, "superconducting_temperature_anisotropic_K": 0.29, "superconducting_temperature_by_mcmillans_formula_K": 0.35, "superconducting_temperature_by_allen_and_dynes_formula_K": 0.35, "superconducting_gap_meV": 0.047, "london_penetration_depth_nm": 110, "coherence_length_nm": 720, "sommerfeld_coefficient_with_phonon_enhancement_mJ_per_K2_per_mol_of_formula_units": 7.4, "states_of_both_spins_at_fermi_level_per_eV_per_atom": 0.56, "plasma_energy_eV": 2.1, "root_mean_square_fermi_speed_1e6_m_per_s": 0.22, "coupling_weighted_logarithmic_mean_phonon_energy_meV": 18, "coupling_weighted_root_mean_square_phonon_energy_meV": 21, "lambda_times_mean_square_phonon_energy_meV2": 180, "phonon_energy_below_which_half_of_lambda_lies_meV": 18, "highest_phonon_energy_meV": 52}, "measured": ["Measured on Nb3Si (A15, Pm-3n): Sommerfeld coefficient 6 mJ/(K²·mol of atoms).", "Measured: superconducting temperature 0.3 K (Ti3P type)."], "structure": {"origin_choice": 2, "cell": {"a": 10.227, "c": 5.206}, "sites": [["Nb", "8g", 0.0363, 0.5602, 0.2351], ["Nb", "8g", 0.1042, 0.2335, 0.0239], ["Nb", "8g", 0.153, 0.6652, 0.7157], ["Si", "8g", 0.0444, 0.2216, 0.5303]], "relaxed_in": "r²SCAN", "starting_structure": "a measured one from the Crystallography Open Database"}, "ground_state": {"method": "r²SCAN", "program": "dft", "energy_above_hull_meV_per_atom": 11, "magnetic_order": "none"}, "notes_on_the_results": {"notes": ["The values aren't for the structure given, but for the one to which it relaxes again in PBEsol, where its volume is 2.3% smaller.", "The density of states is averaged over much less than 0.1 eV, and a mean over that range differs from it.", "The anisotropic transition temperature is from equations that let the gap vary over the Fermi surface, and follow the density of states away from the Fermi level. At a quarter of that temperature, the middle 90% of the states at the Fermi level have gaps of 0.035 to 0.050 meV, a spread of 35% of their mean. With a transition under 1 K, that spread is unsure, and isn't among the values."]}, "run_times": {"this_property": ["PBEsol single point (32 atoms, 24 k-points): 18 s on 4 vCPUs (AMD EPYC).", "PBEsol single point (32 atoms, 160 k-points): 15 s on 16 vCPUs (AMD EPYC).", "PBEsol relaxation (32 atoms, 72 k-points, 8 steps): 27 s on 16 vCPUs (AMD EPYC).", "PBEsol DFPT electron–phonon coupling with its ground state, Boltzmann resistivity and Eliashberg equations (32 atoms, 32 k-points, 4-point q-mesh, 864-point fine k- and q-mesh): 1.7 h on 60 vCPUs (Intel Xeon).", "Together these used 105 vCPU-hours."]}}